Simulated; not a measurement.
{"conductor": "TiN (rock salt)", "boundary": "Σ25 (534)[11-2] symmetric tilt boundary", "disorientation_deg": 51.7, "series": ["The resistance of grain boundaries in TiN (rock salt): symmetric tilt about [11-2]", "The resistance of the Σ25 (534)[11-2] symmetric tilt boundary in cubic conductors"], "method": "Landauer transmission at zero bias between two semi-infinite perfect crystals, from plane-wave PAW DFT in our DFT code, in r²SCAN, PBEsol and LAK (the meta-GGA of Lebeda, Aschebrock and Kümmel), all on one structure. The junction's potential comes from a slab of 320 atoms, with about 15 Å or more of each crystal, k-points that span 57 Å or more, Fermi–Dirac occupations at 300 K and no search for lower electronic states. Each crystal's potential comes from a bulk run of its own. The plane waves fade out smoothly around 510 eV in r²SCAN, 480 eV in PBEsol and 570 eV in LAK. The conductance per area, G, is averaged over the electrons' energies at 300 K, with the atoms at rest, and is summed over 213 inequivalent k-points in r²SCAN, which the program refined. With G₁ and G₂ the perfect crystals' ballistic conductances, the specific resistance is 1/G − (1/G₁ + 1/G₂)/2, a formula that takes the arriving electrons' directions to be randomised. 1 fΩ m² is 10⁻¹⁵ Ω m². In r²SCAN, PBEsol and LAK we left out the program's second self-consistent run, at 300 K and on refined k-points.", "structure_found_by": "The clean boundary is flat, ordered and at 0 K. 742 trials on interatomic potentials, ranked by the learned potential PET-MAD, proposed its forms, at the crystal's own composition. r²SCAN relaxed the best in a periodic bicrystal, whose boundaries are about 12 Å apart, and this is the lowest that ended soundly, or the simplest that ties with it. It was then set between two perfect crystals at r²SCAN's lattice, which were held at the offset of that bicrystal's grains, and r²SCAN relaxed the 18 Å between them again, in a slab with about 7 Å or more of each.", "tests": "On 15 ordered grain boundaries in 11 conductors, 25 Å of each crystal in the slab changed the resistance by at most 0.5%. Relaxing a region about 10 Å thicker around each of those boundaries changed its resistance by at most 2%. As a second code, SIESTA with TBtrans repeated 200 of our smaller ordered boundaries in PBEsol, on the same structures and by the same formula. Of those, 95 had a guest, and 183 were drawn at random. It gave no result on 2 more. Our DFT code's whole resistance differed from SIESTA's by a median 1.3%, and by at most 20%.", "lab_check": "We found no usable measurement of the resistance of a boundary or fault in such a compound. On elemental metals' clean boundaries this method missed its lab check, as in earlier studies, since real polycrystals resisted up to several times as much.", "doubts": ["Some of these results are doubtful; see the notes after them."], "results": {"r²SCAN": {"specific_resistance_fOhm_m2": 1.1, "conductance_per_fOhm_m2": 0.537, "perfect_crystal's_ballistic_conductance_per_fOhm_m2": 1.31, "percent_of_channels_reflected": 59.0, "program's_estimate_of_the_k_sum's_error_in_the_conductance_percent": 0.6}, "PBEsol": {"specific_resistance_fOhm_m2": 1.05, "conductance_per_fOhm_m2": 0.5497, "perfect_crystal's_ballistic_conductance_per_fOhm_m2": 1.31, "percent_of_channels_reflected": 57.9, "program's_estimate_of_the_k_sum's_error_in_the_conductance_percent": 0.7}, "LAK": {"specific_resistance_fOhm_m2": 1.12, "conductance_per_fOhm_m2": 0.5298, "perfect_crystal's_ballistic_conductance_per_fOhm_m2": 1.31, "percent_of_channels_reflected": 59.5, "program's_estimate_of_the_k_sum's_error_in_the_conductance_percent": 0.6}}, "range_across_methods_as_percent_of_their_mean": 6.4, "resistivity_that_one_such_boundary_across_a_line_every_10_nm_would_add_uOhm_cm": {"r²SCAN": 11.0, "PBEsol": 10.5, "LAK": 11.2}, "copper_calculated_likewise": {"boundary": "Σ5 (210)[001] symmetric tilt boundary", "specific_resistance_fOhm_m2": {"r²SCAN": 0.142, "PBEsol": 0.14, "LAK": 0.146}, "this_boundary's_over_that": {"r²SCAN": 7.7, "PBEsol": 7.5, "LAK": 7.7}}, "the_boundary": {"about": "In r²SCAN, for the clean boundary in the periodic bicrystal. A bond joins unlike atoms within 2.64 Å. An atom is disturbed if its neighbours lie, as a root mean square, over a tenth of the shortest bond from their places in either grain.", "lattice_constants_A": [4.232, 4.232, 4.232], "energy_J_m2": 2.486, "excess_volume_A3_per_A2": 0.36, "repeat's_area_A2": 63.3, "the_boundary's_plane_is": "no mirror or glide plane", "disturbed_atoms_per_nm2": 50.5, "net_bonds_missing_per_nm2": 11.1, "shortest_distances_A": {"bicrystal": {"N–N": 2.37, "N–Ti": 1.97, "Ti–Ti": 2.47}, "bulk": {"N–N": 2.99, "N–Ti": 2.12, "Ti–Ti": 2.99}}}, "its_electrons": {"method": "r²SCAN", "percent_reflected_at_0.15_eV_below_the_Fermi_level_at_it_and_0.15_eV_above": [59, 59, 59], "least_and_most_Bader_charge_e": {"between_the_crystals": {"N": [-1.88, -1.63], "Ti": [1.54, 1.89]}, "in_the_lower_crystal": {"N": -1.83, "Ti": 1.83}}}, "structure": {"repeat_in_the_plane_A": [[5.1833, 0.0, 0.0], [1.7278, 12.2173, 0.0]], "lower_crystal": {"fills_the_heights_below_A": 3.267, "vectors_A": [[5.1833, 0.0, 0.0], [1.7278, 12.2173, 0.0], [-2.5917, -1.4661, 0.2993]], "atoms_A": [["Ti", 2.155, 6.858, 6.11], ["N", 2.155, 7.591, 9.701]]}, "atoms_between_A": [["N", 4.748, 1.731, 3.411], ["Ti", 3.014, 7.837, 3.407], ["N", 2.157, 0.265, 3.711], ["Ti", 5.609, 6.37, 3.709], ["N", 6.474, 11.016, 4.016], ["Ti", 3.018, 4.905, 4.004], ["N", 3.884, 9.544, 4.318], ["Ti", 5.61, 3.45, 4.312], ["N", 1.292, 8.079, 4.615], ["Ti", 3.026, 1.978, 4.614], ["N", 3.885, 6.616, 4.913], ["Ti", 0.432, 0.516, 4.9], ["N", 1.295, 5.154, 5.215], ["Ti", 4.741, 11.264, 5.209], ["N", 3.887, 3.684, 5.509], ["Ti", 2.151, 9.794, 5.503], ["N", 1.289, 2.213, 5.815], ["Ti", 4.76, 8.328, 5.817], ["N", 3.88, 0.757, 6.103], ["Ti", 2.165, 6.858, 6.11], ["N", 3.022, 11.504, 6.402], ["Ti", 4.745, 5.38, 6.413], ["Ti", 2.156, 3.915, 6.691], ["N", 5.611, 10.032, 6.713], ["N", 3.005, 8.56, 7.013], ["Ti", 4.75, 2.453, 7.027], ["N", 5.601, 7.117, 7.294], ["Ti", 2.165, 1.003, 7.331], ["Ti", 6.478, 11.747, 7.564], ["N", 3.023, 5.639, 7.594], ["Ti", 3.848, 10.258, 7.894], ["N", 5.623, 4.158, 7.909], ["N", 3.03, 2.695, 8.219], ["Ti", 1.284, 8.812, 8.252], ["N", 0.41, 1.25, 8.507], ["Ti", 3.888, 7.371, 8.555], ["Ti", 1.295, 5.919, 8.749], ["N", 4.752, 12.004, 8.779], ["Ti", 3.826, 4.395, 9.074], ["N", 2.165, 10.513, 9.081], ["Ti", 1.34, 2.929, 9.432], ["N", 4.769, 9.038, 9.452], ["N", 2.146, 7.608, 9.76], ["Ti", 3.91, 1.526, 9.805], ["Ti", 1.266, 0.035, 9.955], ["N", 4.749, 6.149, 9.954], ["Ti", 5.535, 10.806, 10.16], ["N", 2.165, 4.634, 10.234], ["N", 4.767, 3.114, 10.683], ["Ti", 3.176, 9.188, 10.691], ["Ti", 5.593, 7.719, 11.022], ["N", 2.182, 1.729, 11.036], ["Ti", 3.004, 6.277, 11.126], ["N", 4.744, 0.22, 11.133], ["Ti", 5.595, 4.84, 11.198], ["N", 3.879, 11.009, 11.232], ["N", 3.936, 7.945, 12.365], ["Ti", 3.041, 0.312, 12.421], ["Ti", 0.479, 1.829, 12.425], ["N", 1.307, 6.429, 12.43], ["N", 3.945, 5.05, 12.429], ["Ti", 2.231, 11.163, 12.438], ["Ti", 3.158, 3.2, 12.441], ["N", 1.364, 9.459, 12.987], ["N", 3.885, 10.995, 13.6], ["Ti", 5.59, 4.845, 13.668], ["N", 4.76, 0.215, 13.713], ["Ti", 3.013, 6.252, 13.742], ["N", 2.192, 1.713, 13.82], ["Ti", 5.677, 7.858, 13.82], ["N", 4.771, 3.101, 14.168], ["Ti", 3.08, 9.216, 14.185], ["Ti", 5.58, 10.688, 14.551], ["N", 2.172, 4.615, 14.61], ["Ti", 1.297, 0.01, 14.904], ["N", 4.742, 6.125, 14.908], ["Ti", 3.931, 1.481, 15.045], ["N", 2.156, 7.555, 15.132], ["Ti", 1.346, 2.906, 15.402], ["N", 4.769, 8.995, 15.421], ["N", 2.179, 10.475, 15.748], ["Ti", 3.815, 4.357, 15.788], ["N", 4.767, 11.962, 16.055], ["Ti", 1.284, 5.875, 16.111], ["Ti", 3.907, 7.323, 16.314], ["N", 0.426, 1.22, 16.338], ["Ti", 1.307, 8.777, 16.61], ["N", 3.033, 2.648, 16.629], ["N", 5.626, 4.126, 16.943], ["Ti", 3.897, 10.231, 16.95], ["Ti", 6.475, 11.708, 17.26], ["N", 3.028, 5.61, 17.257], ["Ti", 2.163, 0.981, 17.522], ["N", 5.607, 7.088, 17.563], ["Ti", 4.764, 2.42, 17.815], ["N", 3.022, 8.537, 17.84], ["N", 5.625, 10.001, 18.138], ["Ti", 2.177, 3.885, 18.152], ["N", 3.033, 11.472, 18.432], ["Ti", 4.755, 5.351, 18.445], ["N", 3.891, 0.72, 18.734], ["Ti", 2.166, 6.824, 18.734], ["N", 1.298, 2.183, 19.035], ["Ti", 4.76, 8.301, 19.031], ["N", 3.895, 3.649, 19.34], ["Ti", 2.154, 9.77, 19.338], ["N", 1.303, 5.118, 19.64], ["Ti", 4.751, 11.233, 19.636], ["N", 3.894, 6.583, 19.938], ["Ti", 0.445, 0.475, 19.944], ["N", 1.301, 8.047, 20.233], ["Ti", 3.033, 1.938, 20.232], ["N", 3.89, 9.514, 20.528], ["Ti", 5.616, 3.41, 20.53], ["N", 6.482, 10.982, 20.833], ["Ti", 3.025, 4.875, 20.849], ["N", 2.167, 0.23, 21.138], ["Ti", 5.62, 6.339, 21.147], ["N", 4.758, 1.697, 21.435], ["Ti", 3.028, 7.802, 21.443]], "upper_crystal": {"fills_the_heights_above_A": 21.58, "vectors_A": [[-5.1833, 0.0, 0.0], [-1.7278, -12.2173, 0.0], [2.5917, 1.4661, 0.2993]], "atoms_A": [["Ti", 4.757, 5.359, 18.437], ["N", 4.757, 4.626, 22.029]]}}, "notes_on_the_results": {"doubts": ["In the transmission's longer slab r²SCAN leaves a force of 0.19 eV/Å on a relaxed atom."]}, "run_times": ["r²SCAN relaxation between two leads, in our DFT code (212 atoms): 33 s on one H100.", "r²SCAN transmission in our DFT code (320 atoms): 268 s on one H100.", "PBEsol transmission in our DFT code (320 atoms): 224 s on one H100.", "LAK transmission in our DFT code (320 atoms): 328 s on one H100."]}